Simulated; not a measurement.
{"formula": "Y3Mg3AgAl2", "space_group": "P-62m", "property": "optical response and colour of a metal", "method": {"name": "r²SCAN", "program": "dft", "known_error": "In our tests on 21 metals, its reflectance near 633 nm missed the measured one by 4 percentage points in the median, but by 19 to 28 in copper, TiN and AuAl₂, and in an earlier test by 38 in VN."}, "notes": ["The spectrum is that of independent particles, without local fields or spin–orbit coupling. The free electrons' damping isn't calculated, but taken as 0.1 eV. The transitions between bands are smeared by 0.1 eV, and their lifetimes, which would smooth peaks and dips, are left out.", "A reflectance is a flat surface's at normal incidence, and the colour is that of its mirror reflection in daylight. They and ε are means over polarisations. The film is free-standing and has that mean ε, and the sunlight is AM1.5G. The sphere is far smaller than the wavelength, and a value for a range is a mean over photon energy.", "The lowest plasmon is taken as the first energy at which ε₁ rises through zero with an ε₂ under 2, or under 5 if that zero is sharp. The strongest peak of energy loss can lie far higher. Over 8 eV ε₁ often grazes zero, so the plasmon can be many eV wide, and another zero could have counted. Its energy hasn't been tested against measurement."], "values": {"unscreened_plasma_energy_of_free_electrons_eV": 2.99, "least_unscreened_plasma_energy_over_polarisations_eV": 1.92, "polarisation_of_plasmon_and_onset": "along c", "lowest_plasmon_eV": 12.08, "interband_onset_eV": null, "reflectance_percent": {"450 nm": 54, "550 nm": 67, "633 nm": 62, "650 nm": 62}, "permittivity_at_633_nm": {"ε1": -8.7, "ε2": 23}, "interband_ε2": {"0.5 eV": 71, "0.75 eV": 40, "1 eV": 35, "1.25 eV": 30, "1.5 eV": 27, "2 eV": 21, "3 eV": 8.2, "5 eV": 6.2}, "plasmonic_quality_−ε1/ε2_at_633_nm": 0.38, "colour_CIELAB": {"L*": 84, "a*": -6, "b*": 9, "C*": 10}, "sunlight_absorbed_by_an_opaque_piece_percent": 38, "daylight_through_a_10_nm_film_percent": 25, "width_of_hyperbolic_range_eV": 0.0, "absorption_of_a_small_sphere_in_water_um2_per_um3": {"400 to 700 nm": 21, "700 to 1350 nm": 5.3}, "mean_interband_ε2_from_800_to_2500_nm": 38}, "structure": {"cell": {"a": 7.446, "c": 4.418}, "sites": [["Y", "3f", 0.4194, 0, 0], ["Mg", "3g", 0.7576, 0, 0.5], ["Ag", "1a", 0, 0, 0], ["Al", "2d", "1/3", "2/3", 0.5]], "relaxed_in": "r²SCAN", "starting_structure": "a calculated one from the Open Quantum Materials Database"}, "ground_state": {"method": "r²SCAN", "program": "dft", "energy_above_hull_meV_per_atom": 0, "magnetic_order": "none"}, "notes_on_the_results": {"notes": ["The free electrons' plasma energy is 2.99 eV (1.9 across c and 4.4 along c). The plasmon is given for light polarised along c, where the crystal conducts best. That polarisation's ε₁ first rises through zero at 2.04 eV, but with an ε₂ of 15 that is too damped to count as a plasmon. The lowest zero that is sharp, or has little loss, is the plasmon at 12.08 eV.", "Up to 8 eV, the mean ε₂ of the transitions between bands has a local peak of 7.7 at 4.6 eV. For light polarised along c, the ε₂ of the transitions between bands is already over 1 at 0.3 eV, the lowest energy that is looked at, so no onset is given. A clear window, in which it stays under 1 just above the plasmon, is looked for only where the plasmon lies under 5 eV.", "At 633 nm, by axis, ε is −12 + 27i across c and −2.1 + 15i along c. Depending on the polarisation, it reflects 68% across c and 52% along c, a contrast of 16 points.", "The absorption of a small sphere of it in water has no strong, clear peak between 0.5 and 5 eV, but rises to 81 μm² per μm³ by 5 eV. The sphere's plasmon needs ε₁ near −3.5 and a small ε₂.", "From 0.82 eV to 1.42 eV, ε₁ is negative for one polarisation and positive for another, and that is the widest of several such stretches. But to count as hyperbolic it has to be larger in size than ε₂ in both, and no such range is 0.05 eV wide. Within that stretch it comes nearest at 0.92 eV, where ε is 6.4 + 40i across c and −12 + 27i along c."]}, "run_times": {"this_property": ["r²SCAN single point with independent-particle optics (9 atoms, 360 k-points, 75 empty bands): 11 min on 4 vCPUs (AMD EPYC)."]}}